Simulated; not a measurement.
{"formula": "Sr3PoSe2", "space_group": "P-3m1", "property": "electric field gradients and quadrupole couplings", "method": {"name": "r²SCAN+rVV10", "program": "dft", "known_error": "In our tests on 74 crystals, 83 quadrupole couplings of various elements lay typically 10% from the measured ones, and within 25% four times in five, though small ones can be far off."}, "notes": ["The gradients are for atoms at rest. Vzz is the tensor's principal value of largest size. A coupling is the size of eQVzz/h, for the isotope's tabulated quadrupole moment Q (Stone, IAEA, INDC(NDS)-0833, 2021). A site's number counts its element's sites in the structure's order.", "Spin–orbit coupling is left out, which can move the gradients at and beside Po. In our tests it moved some heavy elements' by next to nothing, and Bi's in Bi₂Se₃ by over half.", "We haven't compared a gradient at Po with measurement, so the known error doesn't cover it.", "The remaining notes are on the crystal's structure and ground state.", "Nearly all the compounds of Po from which the hull is built are copies of like elements' compounds, so a missing competing phase is likelier than usual.", "Without spin–orbit coupling, the gap in r²SCAN+rVV10 of a compound of Pb, Bi or Po can be far wider than the real one, as it is in PbTe and Bi₂Te₃.", "With spin–orbit coupling a gap in r²SCAN+rVV10 is usually too narrow, so it needn't be nearer the real one than the gap without."], "structure": {"cell": {"a": 4.539, "c": 11.173}, "sites": [["Sr", "1a", 0, 0, 0], ["Sr", "2d", "1/3", "2/3", 0.3147], ["Po", "1b", 0, 0, 0.5], ["Se", "2d", "1/3", "2/3", 0.8424]], "relaxed_in": "r²SCAN+rVV10", "starting_structure": "a guess, made by putting other elements into another crystal's structure, with its cell estimated from like compounds, by learned potentials and a fit to DFT's volumes"}, "values": {"sites": {"Sr1": {"Vzz_1e21_V_per_m2": 0.99, "asymmetry": 0.0, "Vzz_axis": "along c", "isotope": "87Sr", "quadrupole_coupling_size_MHz": 7.32, "highest_NQR_line_MHz": 1.22}, "Sr2": {"Vzz_1e21_V_per_m2": -0.2, "asymmetry": 0.0, "Vzz_axis": "along c", "isotope": "87Sr", "quadrupole_coupling_size_MHz": 1.47, "highest_NQR_line_MHz": 0.246}, "Po": {"Vzz_1e21_V_per_m2": 14.3, "asymmetry": 0.0}, "Se": {"Vzz_1e21_V_per_m2": -1.74, "asymmetry": 0.0}}}, "ground_state": {"method": "r²SCAN+rVV10", "program": "dft", "energy_above_hull_meV_per_atom": 25, "magnetic_order": "none"}, "run_times": {"this_property": ["r²SCAN+rVV10 single point with electric field gradients (6 atoms, 243 k-points): 18 s on 4 vCPUs (Intel Xeon)."]}}